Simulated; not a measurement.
{"formula": "YOs4P12", "space_group": "Im-3", "property": "optical response and colour of a metal", "method": {"name": "r²SCAN", "program": "dft", "known_error": "In our tests on 21 metals, its reflectance near 633 nm missed the measured one by 4 percentage points in the median, but by 19 to 28 in copper, TiN and AuAl₂, and in an earlier test by 38 in VN."}, "notes": ["The spectrum is that of independent particles, without local fields or spin–orbit coupling. The free electrons' damping isn't calculated, but taken as 0.1 eV. The transitions between bands are smeared by 0.1 eV, and their lifetimes, which would smooth peaks and dips, are left out.", "A reflectance is a flat surface's at normal incidence, and the colour is that of its mirror reflection in daylight. They and ε are means over polarisations. The film is free-standing and has that mean ε, and the sunlight is AM1.5G. The sphere is far smaller than the wavelength, and a value for a range is a mean over photon energy. The dip is the lowest clear local minimum from 390 to 750 nm, and its place is only rough.", "The lowest plasmon is taken as the first energy at which ε₁ rises through zero with an ε₂ under 2, or under 5 if that zero is sharp. The strongest peak of energy loss can lie far higher. Over 8 eV ε₁ often grazes zero, so the plasmon can be many eV wide, and another zero could have counted. Its energy hasn't been tested against measurement."], "values": {"unscreened_plasma_energy_of_free_electrons_eV": 1.69, "lowest_plasmon_eV": 22.4, "interband_onset_eV": null, "reflectance_percent": {"450 nm": 40, "550 nm": 41, "633 nm": 45, "650 nm": 46}, "permittivity_at_633_nm": {"ε1": 18, "ε2": 15}, "dip_in_reflectance": {"wavelength_nm": 430, "reflectance_percent": 40}, "interband_ε2": {"0.5 eV": 19, "0.75 eV": 9.7, "1 eV": 4.8, "1.25 eV": 4.5, "1.5 eV": 4.9, "2 eV": 14, "3 eV": 11, "5 eV": 19}, "colour_CIELAB": {"L*": 71, "a*": 3, "b*": 1, "C*": 3}, "sunlight_absorbed_by_an_opaque_piece_percent": 60, "daylight_through_a_10_nm_film_percent": 30, "absorption_of_a_small_sphere_in_water_um2_per_um3": {"400 to 700 nm": 6.6, "700 to 1350 nm": 1.8}, "mean_interband_ε2_from_800_to_2500_nm": 7.5}, "structure": {"cell": {"a": 8.08}, "sites": [["Y", "2a", 0, 0, 0], ["Os", "8c", 0.25, 0.25, 0.25], ["P", "24g", 0, 0.1423, 0.3564]], "relaxed_in": "r²SCAN", "starting_structure": "a calculated one from the Materials Cloud three-dimensional crystals database, as copied in the data set Massive Atomic Diversity"}, "ground_state": {"method": "r²SCAN", "program": "dft", "energy_above_hull_meV_per_atom": 48, "magnetic_order": "none"}, "notes_on_the_results": {"notes": ["The mean ε₁ first rises through zero at 0.26 eV, but with an ε₂ of 28 that is too damped to count as a plasmon. The lowest zero that is sharp, or has little loss, is the plasmon at 22.40 eV.", "Up to 8 eV, the mean ε₂ of the transitions between bands has local peaks of 21 at 0.4 eV, 14 at 2.0 eV and 22 at 4.6 eV. It is already over 1 at 0.3 eV, the lowest energy that is looked at, so no onset is given. A clear window, in which it stays under 1 just above the plasmon, is looked for only where the plasmon lies under 5 eV.", "Between 0.5 and 5 eV, a small sphere of it in water absorbs with its most prominent peak at 0.75 eV, where its cross-section for each volume is 3.4 μm² per μm³ and ε is 8.1 + 10i. By 5 eV that cross-section has risen further, to 25. The sphere's plasmon needs ε₁ near −3.5 and a small ε₂."]}, "run_times": {"this_property": ["r²SCAN single point with independent-particle optics (17 atoms, 256 k-points, 105 empty bands): 16 min on 4 vCPUs (AMD EPYC)."]}}